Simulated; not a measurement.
{"formula": "LaMo(PO4)2", "space_group": "P-3m1", "property": "a calculation that gave no result", "of": {"calculation": "magnetocrystalline anisotropy", "settings": {"functional": "r2SCAN", "self-consistent": false}}, "method": {"name": "magnetocrystalline anisotropy, for the crystal as relaxed in r²SCAN+U (U = 2.7 eV on Mo)", "program": "dft"}, "notes": ["The remaining notes are on the crystal's structure and ground state.", "A non-collinear magnetic order, of which none was calculated, may be lower.", "The gap in r²SCAN+U may be too narrow, but a U on Mo or W can also open a gap in a crystal that is really a metal.", "r²SCAN+U can choose the wrong magnetic order, or give one to a crystal that really has none."], "structure": {"cell": {"a": 5.149, "c": 7.054}, "sites": [["La", "1a", 0, 0, 0], ["Mo", "1b", 0, 0, 0.5], ["P", "2d", "1/3", "2/3", 0.2252], ["O", "2d", "1/3", "2/3", 0.0093], ["O", "6i", 0.1702, 0.8298, 0.2941]], "relaxed_in": "r²SCAN+U (U = 2.7 eV on Mo)", "starting_structure": "a calculated one from the Alexandria database"}, "ground_state": {"method": "r²SCAN+U", "program": "dft", "energy_above_hull_meV_per_atom": 49, "magnetic_order": "antiferromagnetic"}, "notes_on_the_results": {"notes": ["The anisotropy is not settled, since second variation couldn't be solved, and self-consistent runs alone aren't made for an order of so low a symmetry. The finest k-mesh has 36 points, with a smearing of 0.05 eV."]}, "run_times": {"this_calculation": ["r²SCAN single point with force-theorem magnetic anisotropy, stopped by an error (24 atoms, 36 k-points, spin-polarised): 41 s on 16 vCPUs (AMD EPYC).", "r²SCAN single point (24 atoms, 36 k-points, spin-polarised): 16 s on 16 vCPUs (AMD EPYC).", "pymatgen, Ewald sums of magnetic dipoles: 1 s on 4 vCPUs (Intel Xeon).", "Together these used 15 vCPU-minutes."]}}